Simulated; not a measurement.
{"formula": "BiOBr", "space_group": "P4/nmm", "property": "the optical frequencies, with the atoms that move in each", "method": {"name": "lattice dynamics at Γ, starting from the crystal as relaxed in HSE06", "program": "our DFT code", "run_in": "HSE06", "as_run": ["Our DFT code calculated the vibrations at Γ by perturbation theory in HSE06, for the relaxed crystal."], "in_general": "The harmonic frequencies at the zone centre of the primitive cell are calculated in the ground state's own method and magnetic order, for a metal or an insulator. They leave out the longitudinal shift, anharmonicity and the rest of the zone, so they can't show that a crystal is stable. Against 15 or more crystals' measurements, r²SCAN's and HSE06's highest frequency was typically 2 or 3% off, more if soft. Our DFT code gives the force constants, or VASP the forces on displaced atoms, from which our own scripts take them. The scripts impose the crystal's symmetry and the acoustic sum rule, and find the modes."}, "notes": ["Our DFT code calculated the vibrations at Γ by perturbation theory in HSE06, for the relaxed crystal."], "values": {"lowest_optical_vibration_at_Γ_in_cm⁻¹": 50, "highest_vibration_at_Γ_without_the_longitudinal_shift_in_cm⁻¹": 499}, "structure": {"origin_choice": 2, "cell": {"a": 3.905, "c": 9.172}, "sites": [["Bi", "2c", 0.25, 0.25, 0.1355], ["O", "2a", 0.75, 0.25, 0], ["Br", "2c", 0.25, 0.25, 0.6905]], "relaxed_in": "HSE06", "starting_structure": "a measured one from the Crystallography Open Database"}, "notes_on_the_results": {"notes": ["Optical vibrations at Γ in cm⁻¹, each with the element that has the largest share of its kinetic energy: 50 (×2, 70% Br), 57 (×2, 69% Bi), 73 (×2, 69% Br), 101 (88% Br), 113 (74% Br), 167 (88% Bi), 261 (×2, 94% O), 385 (100% O), 434 (×2, 100% O), 499 (94% O). In a polar crystal these are the transverse frequencies.", "Each element's frequency in cm⁻¹, if one of its atoms moved in every primitive cell, all in step, with the other atoms held, as a root mean square over sites and directions: Bi 96, O 384 and Br 83. That leaves out the forces between an atom and its own copies, the nearest 3.9 Å away, so an atom that moved alone could be far faster. The root mean square of all the frequencies at Γ, with the three acoustic ones as zero, is 234 cm⁻¹."]}, "run_times": {"this_calculation": ["Our DFT code, HSE06 DFPT Γ-point phonons with their ground state (6 atoms, 64 k-points): 98 s on 16 vCPUs (AMD EPYC)."]}}